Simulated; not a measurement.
{"formula": "IrAsSe", "space_group": "P2_13", "property": "Mössbauer parameters", "of": {"nucleus": "193Ir"}, "method": {"name": "r²SCAN", "program": "dft", "known_error": "These runs use's own PAW data, which differ from the ground state's."}, "notes": ["Spin–orbit coupling is left out, which can move the gradients at and beside Ir. In our tests it moved some heavy elements' by next to nothing, and Bi's in Bi₂Se₃ by over half.", "The remaining notes are on the crystal's structure and ground state.", "The gap in r²SCAN is typically 20 to 30% too narrow, by our tests."], "values": {"sites": {"Ir": {"isomer_shift_mm_per_s": -0.46, "quadrupole_splitting_mm_per_s": -1.08, "Vzz_1e21_V_per_m2": -6.98, "asymmetry": 0, "Vzz_axis": "along ⟨111⟩"}}}, "structure": {"cell": {"a": 5.972}, "sites": [["Ir", "4a", 0.005, 0.005, 0.005], ["As", "4a", 0.6193, 0.6193, 0.6193], ["Se", "4a", 0.3831, 0.3831, 0.3831]], "relaxed_in": "r²SCAN", "starting_structure": "a calculated one from the Materials Project"}, "ground_state": {"method": "r²SCAN", "program": "dft", "energy_above_hull_meV_per_atom": 8, "magnetic_order": "none"}, "notes_on_the_results": {"notes": ["The parameters are for atoms at rest. Velocities are for the γ ray of 73 keV. The splitting has the sign of eQVzz, for the ground level's tabulated quadrupole moment Q of +751 mb (Stone, IAEA, INDC(NDS)-0833, 2021).", "By Löwdin's projections in the DFT code, Ir's d orbitals hold 8.01 electrons, and dxy + dx²−y² − (dxz + dyz)/2 − dz² is −0.14, with z along the axis of Vzz. These counts move charge from anions to cations, so they compare only between sites with like neighbours, and to about 0.03 electron. A positive imbalance makes Vzz more positive, but uneven p orbitals, which aren't counted, often outweigh it.", "The isomer shift is against Ir metal, from the density at the nucleus by a straight line that is fitted to the measured shifts of 7 sites. So few sites make the known error itself unsure, and five of them are complex ions, which we calculated in salts of our own choice.", "The remaining notes are on the crystal's structure and ground state.", "The crystal lies 8 meV per atom above another structure of this formula, one from OQMD in space group Pca2_1."]}, "run_times": {"this_property": ["r²SCAN single point with electric field gradients (12 atoms, 250 k-points): 21 s on 4 vCPUs (Intel Xeon).", "r²SCAN single point (12 atoms, 250 k-points): 24 s on 4 vCPUs (AMD EPYC).", "Together these used 3.0 vCPU-minutes."]}}